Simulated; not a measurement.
{"formula": "Ni3B7O13Cl", "space_group": "F-43c", "property": "infrared spectrum", "method": {"name": "r²SCAN+U (U = 2.4 eV on Ni), from the harmonic vibrations at Γ and the Born charges, with those charges from Berry phases, and with the electronic permittivity in HSE06", "program": "dft", "known_error": "In our tests of r²SCAN on 200 measured infrared and Raman lines of 41 crystals, half of the frequencies were within 1.6% and nine in ten within 7%, soft ones worst, but no intensity was compared with a measurement; none of those tests was on a magnet."}, "notes": ["In our tests HSE06's electronic permittivity was 5% below the measured one in MnO, and 7 to 25% below PBEsol+U's in four oxides.", "By symmetry, the optical modes are 4A1 + 10E, seen in Raman spectra alone; 19T2, seen in both Raman and infrared spectra; and 6A2 + 18T1, seen in neither.", "Only a few kinds of bond are examined in naming a mode's motion, so it may also stretch others.", "The magnetic order has less symmetry than the atoms, and the modes are averaged over its domains, so any splitting that it causes is left out.", "The lines are at their harmonic, transverse frequencies, and a negative one is imaginary. Stability away from Γ wasn't calculated. Intensities are areas, averaged over directions and for a mole of the formula as it's written. A relative one has the largest as 100, and is null where symmetry forbids the line. Only the main shares of the kinetic energy are given.", "The remaining notes are on the crystal's structure and ground state.", "In our tests on oxides of divalent Mn or Ni, the gap in r²SCAN with a U was mostly too narrow, by up to 1.8 eV.", "r²SCAN+U can choose the wrong magnetic order, or give one to a crystal that really has none."], "caution": "The crystal's structure or ground state is in some doubt; see the notes after the results.", "values": {"infrared_active_lines": 19, "strongest_line_cm-1": null, "as_calculated_for_the_unstable_structure": {"strongest_line_cm-1": 988, "its_intensity_km_per_mol": 9244, "total_intensity_km_per_mol": 20828, "highest_polar_longitudinal_frequency_cm-1": 1275, "lines": [{"frequency_cm-1": -109, "symmetry": "T2", "relative_intensity": 3, "raman_active": true, "kinetic_energy": "Ni 57%, Cl 42%"}, {"frequency_cm-1": 47, "symmetry": "E", "relative_intensity": null, "raman_active": true, "kinetic_energy": "Ni 98%"}, {"frequency_cm-1": 83, "symmetry": "T1", "relative_intensity": null, "raman_active": false, "kinetic_energy": "Cl 98%"}, {"frequency_cm-1": 145, "symmetry": "A2", "relative_intensity": null, "raman_active": false, "kinetic_energy": "Ni 99%"}, {"frequency_cm-1": 147, "symmetry": "T2", "relative_intensity": 0, "raman_active": true, "kinetic_energy": "Cl 50%, Ni 39%"}, {"frequency_cm-1": 192, "symmetry": "T1", "relative_intensity": null, "raman_active": false, "kinetic_energy": "Ni 71%, O 18%"}, {"frequency_cm-1": 196, "symmetry": "T2", "relative_intensity": 0, "raman_active": true, "kinetic_energy": "O 73%, B 18%"}, {"frequency_cm-1": 211, "symmetry": "T1", "relative_intensity": null, "raman_active": false, "kinetic_energy": "Ni 62%, O 25%"}, {"frequency_cm-1": 232, "symmetry": "T2", "relative_intensity": 2, "raman_active": true, "kinetic_energy": "Ni 81%, O 15%"}, {"frequency_cm-1": 243, "symmetry": "E", "relative_intensity": null, "raman_active": true, "kinetic_energy": "O 82%, B 15%"}, {"frequency_cm-1": 262, "symmetry": "T2", "relative_intensity": 14, "raman_active": true, "kinetic_energy": "Ni 50%, O 36%"}, {"frequency_cm-1": 272, "symmetry": "T1", "relative_intensity": null, "raman_active": false, "kinetic_energy": "O 57%, Ni 31%"}, {"frequency_cm-1": 314, "symmetry": "T2", "relative_intensity": 2, "raman_active": true, "kinetic_energy": "O 60%, B 28%"}, {"frequency_cm-1": 341, "symmetry": "T1", "relative_intensity": null, "raman_active": false, "kinetic_energy": "O 76%"}, {"frequency_cm-1": 356, "symmetry": "T1", "relative_intensity": null, "raman_active": false, "kinetic_energy": "O 89%"}, {"frequency_cm-1": 376, "symmetry": "A1", "relative_intensity": null, "raman_active": true, "kinetic_energy": "O 93%"}, {"frequency_cm-1": 383, "symmetry": "T2", "relative_intensity": 0, "raman_active": true, "kinetic_energy": "O 75%, B 22%"}, {"frequency_cm-1": 400, "symmetry": "A2", "relative_intensity": null, "raman_active": false, "kinetic_energy": "O 85%"}, {"frequency_cm-1": 414, "symmetry": "T1", "relative_intensity": null, "raman_active": false, "kinetic_energy": "O 59%, B 38%", "motion": "stretches B–O"}, {"frequency_cm-1": 420, "symmetry": "E", "relative_intensity": null, "raman_active": true, "kinetic_energy": "O 89%"}, {"frequency_cm-1": 458, "symmetry": "T2", "relative_intensity": 6, "raman_active": true, "kinetic_energy": "O 82%"}, {"frequency_cm-1": 466, "symmetry": "E", "relative_intensity": null, "raman_active": true, "kinetic_energy": "O 84%, B 16%"}, {"frequency_cm-1": 487, "symmetry": "T1", "relative_intensity": null, "raman_active": false, "kinetic_energy": "O 70%, B 26%"}, {"frequency_cm-1": 508, "symmetry": "T2", "relative_intensity": 13, "raman_active": true, "kinetic_energy": "O 65%, B 33%"}, {"frequency_cm-1": 526, "symmetry": "T1", "relative_intensity": null, "raman_active": false, "kinetic_energy": "O 73%, B 27%"}, {"frequency_cm-1": 567, "symmetry": "T1", "relative_intensity": null, "raman_active": false, "kinetic_energy": "O 72%, B 25%"}, {"frequency_cm-1": 587, "symmetry": "T2", "relative_intensity": 0, "raman_active": true, "kinetic_energy": "O 85%"}, {"frequency_cm-1": 612, "symmetry": "T1", "relative_intensity": null, "raman_active": false, "kinetic_energy": "O 64%, B 33%"}, {"frequency_cm-1": 623, "symmetry": "A2", "relative_intensity": null, "raman_active": false, "kinetic_energy": "O 77%, B 23%"}, {"frequency_cm-1": 623, "symmetry": "T2", "relative_intensity": 2, "raman_active": true, "kinetic_energy": "O 72%, B 27%"}, {"frequency_cm-1": 632, "symmetry": "E", "relative_intensity": null, "raman_active": true, "kinetic_energy": "O 77%, B 23%"}, {"frequency_cm-1": 656, "symmetry": "A1", "relative_intensity": null, "raman_active": true, "kinetic_energy": "O 68%, B 32%"}, {"frequency_cm-1": 688, "symmetry": "T2", "relative_intensity": 0, "raman_active": true, "kinetic_energy": "O 73%, B 27%"}, {"frequency_cm-1": 689, "symmetry": "T1", "relative_intensity": null, "raman_active": false, "kinetic_energy": "O 82%, B 18%"}, {"frequency_cm-1": 732, "symmetry": "A2", "relative_intensity": null, "raman_active": false, "kinetic_energy": "O 72%, B 28%"}, {"frequency_cm-1": 765, "symmetry": "E", "relative_intensity": null, "raman_active": true, "kinetic_energy": "O 94%"}, {"frequency_cm-1": 815, "symmetry": "T2", "relative_intensity": 0, "raman_active": true, "kinetic_energy": "O 85%"}, {"frequency_cm-1": 827, "symmetry": "T1", "relative_intensity": null, "raman_active": false, "kinetic_energy": "O 87%"}, {"frequency_cm-1": 886, "symmetry": "E", "relative_intensity": null, "raman_active": true, "kinetic_energy": "O 91%"}, {"frequency_cm-1": 897, "symmetry": "T2", "relative_intensity": 19, "raman_active": true, "kinetic_energy": "O 75%, B 25%"}, {"frequency_cm-1": 901, "symmetry": "A1", "relative_intensity": null, "raman_active": true, "kinetic_energy": "O 75%, B 25%"}, {"frequency_cm-1": 950, "symmetry": "A2", "relative_intensity": null, "raman_active": false, "kinetic_energy": "B 76%, O 24%", "motion": "stretches B–O"}, {"frequency_cm-1": 973, "symmetry": "T1", "relative_intensity": null, "raman_active": false, "kinetic_energy": "O 94%", "motion": "stretches B–O"}, {"frequency_cm-1": 979, "symmetry": "T2", "relative_intensity": 8, "raman_active": true, "kinetic_energy": "B 62%, O 38%", "motion": "stretches B–O"}, {"frequency_cm-1": 983, "symmetry": "T1", "relative_intensity": null, "raman_active": false, "kinetic_energy": "B 55%, O 45%", "motion": "stretches B–O"}, {"frequency_cm-1": 988, "symmetry": "T2", "relative_intensity": 100, "raman_active": true, "kinetic_energy": "B 65%, O 35%", "motion": "stretches B–O"}, {"frequency_cm-1": 1004, "symmetry": "E", "relative_intensity": null, "raman_active": true, "kinetic_energy": "B 62%, O 38%", "motion": "stretches B–O"}, {"frequency_cm-1": 1069, "symmetry": "A1", "relative_intensity": null, "raman_active": true, "kinetic_energy": "O 64%, B 36%", "motion": "stretches B–O"}, {"frequency_cm-1": 1071, "symmetry": "T2", "relative_intensity": 13, "raman_active": true, "kinetic_energy": "B 62%, O 38%", "motion": "stretches B–O"}, {"frequency_cm-1": 1078, "symmetry": "T1", "relative_intensity": null, "raman_active": false, "kinetic_energy": "B 62%, O 37%", "motion": "stretches B–O"}, {"frequency_cm-1": 1114, "symmetry": "T2", "relative_intensity": 2, "raman_active": true, "kinetic_energy": "B 76%, O 24%", "motion": "stretches B–O"}, {"frequency_cm-1": 1167, "symmetry": "T1", "relative_intensity": null, "raman_active": false, "kinetic_energy": "B 75%, O 25%", "motion": "stretches B–O"}, {"frequency_cm-1": 1174, "symmetry": "E", "relative_intensity": null, "raman_active": true, "kinetic_energy": "B 92%", "motion": "stretches B–O"}, {"frequency_cm-1": 1196, "symmetry": "T2", "relative_intensity": 38, "raman_active": true, "kinetic_energy": "B 80%, O 20%", "motion": "stretches B–O"}, {"frequency_cm-1": 1196, "symmetry": "A2", "relative_intensity": null, "raman_active": false, "kinetic_energy": "B 58%, O 42%", "motion": "stretches B–O"}, {"frequency_cm-1": 1247, "symmetry": "E", "relative_intensity": null, "raman_active": true, "kinetic_energy": "B 67%, O 33%", "motion": "stretches B–O"}, {"frequency_cm-1": 1268, "symmetry": "T1", "relative_intensity": null, "raman_active": false, "kinetic_energy": "B 74%, O 26%", "motion": "stretches B–O"}]}}, "structure": {"cell": {"a": 11.988}, "sites": [["Ni", "24c", 0, 0.25, 0.25], ["B", "24d", 0.25, 0, 0], ["B", "32e", 0.0805, 0.0805, 0.0805], ["O", "8a", 0, 0, 0], ["O", "96h", 0.0182, 0.0984, 0.1803], ["Cl", "8b", 0.25, 0.25, 0.25]], "relaxed_in": "r²SCAN+U (U = 2.4 eV on Ni)", "starting_structure": "a calculated one from the Materials Cloud three-dimensional crystals database, as copied in the data set Massive Atomic Diversity"}, "ground_state": {"method": "r²SCAN+U", "program": "dft", "energy_above_hull_meV_per_atom": 13, "magnetic_order": "antiferromagnetic"}, "notes_on_the_results": {"notes": ["No line or strength counts as a value, since the structure is unstable.", "The Born charges, as means over directions and each element's atoms, are 2.27 for Ni, 2.50 for B, −1.77 for O and −1.38 for Cl. A line's dipole needn't follow from the mean Born charges, since their principal values run from −2.27 to −1.05 for O.", "An imaginary frequency means that in r²SCAN+U the crystal would distort along that vibration. Moving the atoms along the vibration at 109i cm⁻¹ would lower the space group to R3c or Iba2, or further, depending on how its components are combined.", "The remaining notes are on the crystal's structure and ground state.", "The crystal lies 13 meV per atom above another structure of this formula, in space group Pca2_1."]}, "run_times": {"this_property": ["r²SCAN+U finite-difference Γ-point phonons with their ground state (48 atoms, 3×3×3 k-mesh, spin-polarised): 42 min on 16 vCPUs (AMD EPYC).", "r²SCAN+U single point with Berry-phase polarisation, 49 runs (48 atoms, 3×3×3 k-mesh, spin-polarised): 16 to 55 s each on 16 vCPUs, summing to 29 min.", "HSE06 single point (48 atoms, 2×2×2 k-mesh, spin-polarised): 4.2 min on 16 vCPUs (AMD EPYC).", "HSE06 DFPT permittivity and Born charges with their ground state (48 atoms, 2×2×2 k-mesh, further k-points of its own for the field's response, spin-polarised): 5.2 min on 32 vCPUs (AMD EPYC).", "Together these used 23 vCPU-hours."]}}